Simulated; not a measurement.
{"formula": "Cs3NdAc2Te6", "space_group": "C2/m", "property": "relaxed structure and formation energy", "method": {"name": "r²SCAN+rVV10", "program": "our DFT code", "known_error": "On compounds with a large volume per atom in our tests, it missed measured formation enthalpies by 0.06 eV per atom and volumes by 1.7% on average."}, "notes": ["A learned potential took the relaxation's first steps, and DFT finished it. No distortion of lower symmetry was looked for, except any that an order of spins or orbitals brings, so the crystal may be unstable against one.", "The values with spin–orbit coupling rest on a further run, with no atom moved. All the others leave it out. In our tests on six compounds, our DFT code and VASP differed by 0.01 eV per atom on average in the coupling's effect on the formation energy.", "The hull is built from a list of measured and predicted phases of these elements, in the same method. Most of those were relaxed by a learned potential and then loosely by DFT, which in a few left the potential's cell as it was.", "A label such as Cs1 counts that element's sites, in the structure's order.", "The formation energy is relative to bcc Cs, double hcp Nd, fcc Ac and trigonal Te.", "Our list of phases has no other structure of this formula, so none was compared.", "Nd is calculated as trivalent, with its 4f electrons held in the core, so their moment and levels are left out. Its PAW file is pslibrary's, regenerated with an added f projector that was set by agreement with VASP.", "Holding 4f in the core leaves false steps in formation energy from one lanthanide to the next. The energy above the hull mostly cancels these steps. A frozen 4f shell overstates the lanthanides' contraction. In our r²SCAN tests against measured cells, insulators' volumes were typically 2% too large with Pr or Nd and 1 to 2% too small with Dy to Tm, against 0.5% too large with Y, La or Lu.", "Actinium has no stable isotope, so this crystal is radioactive.", "The gap in r²SCAN+rVV10 is typically 20 to 30% too narrow, by our tests.", "With spin–orbit coupling a gap in r²SCAN+rVV10 is usually too narrow, so it needn't be nearer the real one than the gap without.", "Its values with spin–orbit coupling are our DFT code's without it, plus the changes that VASP finds in r²SCAN, since our DFT code can't add it with our PAW files that hold 4f electrons in the core."], "values": {"formation_energy_eV_per_atom": -1.745, "energy_above_hull_meV_per_atom": 4, "band_gap_eV": 1.93, "gap_is_direct": false, "least_direct_gap_eV": 2.24, "density_g_per_cm3": 5.53, "volume_Å3_per_atom": 44.09, "magnetic_order_without_4f_moments": "none", "formation_energy_with_spin_orbit_eV_per_atom": -1.725, "band_gap_with_spin_orbit_eV": 1.64, "least_direct_gap_with_spin_orbit_eV": 2.06, "dimensions_of_bonding": 3, "is_polar": false, "nearest_neighbours_Å": {"Nd–Te": 3.22, "Ac–Te": 3.33, "Cs–Te": 3.8}, "neighbours": {"Cs1": "6 Te (4 at 3.80 and 2 at 3.89 Å) [CsTe₆ octahedron, angles 75 to 105°]", "Cs2": "6 Te (2 at 3.80, 2 at 3.81 and 2 at 3.87 Å) [CsTe₆ octahedron, angles 75 to 104°]", "Nd": "6 Te at 3.22 Å [NdTe₆ octahedron]", "Ac": "6 Te (2 at 3.33 and 4 at 3.34 Å) [AcTe₆ octahedron, angles 84 to 94°]", "Te1": "1 Nd at 3.22 Å, 2 Ac at 3.34 Å and 3 Cs (2 at 3.81 and 1 at 3.89 Å)", "Te2": "1 Nd at 3.22 Å, 2 Ac at 3.33 and 3.34 Å and 3 Cs (2 at 3.80 and 1 at 3.87 Å)"}, "lowest_mixture_of_other_formulas": [{"formula": "CsAcTe2", "space_group": "R-3m", "share_of_atoms": 0.667, "formation_energy_eV_per_atom": -1.78, "structure_is_by_analogy": true}, {"formula": "CsNdTe2", "space_group": "R-3m", "share_of_atoms": 0.333, "formation_energy_eV_per_atom": -1.686, "structure_is_from": "the Materials Project"}], "energy_above_that_mixture_meV_per_atom": 4}, "structure": {"cell": {"a": 8.294, "b": 14.364, "c": 9.303, "beta": 107.3}, "sites": [["Cs", "2a", 0, 0, 0], ["Cs", "4g", 0, 0.3303, 0], ["Nd", "2d", 0, 0.5, 0.5], ["Ac", "4h", 0, 0.1663, 0.5], ["Te", "4i", 0.2459, 0, 0.7031], ["Te", "8j", 0.2282, 0.3389, 0.7016]], "relaxed_in": "r²SCAN+rVV10", "before_relaxation": {"source": "a calculated one from the Alexandria database", "space_group": "C2/m", "cell": {"a": 8.37, "b": 14.497, "c": 9.402, "beta": 107.28}, "sites": [["Cs", "2a", 0, 0, 0], ["Cs", "4g", 0, 0.3313, 0], ["Nd", "2d", 0, 0.5, 0.5], ["Ac", "4h", 0, 0.1664, 0.5], ["Te", "4i", 0.2443, 0, 0.7], ["Te", "8j", 0.2276, 0.3387, 0.6991]]}}, "notes_on_the_results": {"notes": ["Through its 6 Te, Nd shares edges with 6 Ac. Through its 6 Te, Ac shares edges with 3 Nd and 3 Ac. That count leaves out Cs.", "No moments survive from a start with parallel spins.", "The band gap is indirect, from Γ to the zone-boundary point k = (0, 1, 0). The least direct gap lies at a point near k = (0.5, 0.34, −0.45). Here k is in the reciprocal axes of the conventional cell.", "In VASP's r²SCAN, the gap with spin–orbit coupling is 1.69 eV, against 1.98 eV without it. Its band edges weren't searched for again with spin–orbit coupling, so its gap with that may be too wide."]}, "run_times": {"relaxation_and_ground_state": ["The learned potential PET-OMat, first guess at the structure, which DFT may not use (12 atoms): 6 s on 4 vCPUs (Intel Xeon).", "Our DFT code, r²SCAN+rVV10 single point (12 atoms, 3×3×3 k-mesh, spin-polarised): 38 s on 16 vCPUs (Intel Xeon).", "Our DFT code, r²SCAN+rVV10 relaxation, 2 runs (12 atoms): 46 s (84 k-points, 2 steps) and 64 s (3×3×3 k-mesh, 8 steps) on 16 vCPUs (Intel Xeon).", "Our DFT code, r²SCAN+rVV10 single point with band energies, 3 runs (12 atoms, 3×3×3 k-mesh): from 24 s (bands at 59 k-points) to 31 s (bands at 34 k-points) on 16 vCPUs (Intel Xeon), summing to 85 s."]}}